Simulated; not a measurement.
{"formula": "BaClF", "space_group": "P4/nmm", "property": "a first look at the mean thermal expansion and, from orthorhombic up, each axis's", "method": {"name": "quasi-harmonic phonons in a learned potential, starting from the crystal as relaxed in r²SCAN", "program": "the learned potential PET-MAD", "settings": {"potential": "PET-MAD"}, "run_in": "PET-MAD", "by_quantity": ["Grüneisen parameter: PET-MAD, quasi-harmonic to first order, on a structure that the potential relaxed and DFT didn't, at 300 K", "heat capacity: PET-MAD, quasi-harmonic to first order, at constant pressure, on a structure that the potential relaxed and DFT didn't, at 300 K", "linear thermal expansion: PET-MAD, quasi-harmonic to first order, on a structure that the potential relaxed and DFT didn't, at 300 K; a mean over directions"], "in_general": "The potential, not DFT, relaxes the crystal, whose phonons are calculated with it pulled and pushed. Grüneisen's relation gives the expansion, at the volume of 0 K. A potential's phonons can change erratically with strain. Which axis expands most is often wrong. The potential gives the forces and stresses. Our own scripts relax the crystal and take its compliance and force constants by finite differences, phonopy interpolates those, and the scripts sum over the modes.", "caveats": ["This first-order formula was chosen here over the full quasi-harmonic one because it matched measured expansions better, and this crystal may have been among those compared."]}, "caution": "Some of these results are doubtful; see the notes after them.", "structure": {"origin_choice": 2, "cell": {"a": 4.405, "c": 7.242}, "sites": [["Ba", "2c", 0.25, 0.25, 0.2039], ["Cl", "2c", 0.25, 0.25, 0.6495], ["F", "2a", 0.75, 0.25, 0]], "relaxed_in": "r²SCAN", "starting_structure": "a measured one from the Crystallography Open Database"}, "values": {"mean_linear_thermal_expansion_at_300_K_by_a_learned_potential_in_10⁻⁶/K": 21.2, "mean_linear_thermal_expansion_from_300_to_1000_K_by_a_learned_potential_in_10⁻⁶/K": null, "mean_Grüneisen_parameter_at_300_K_by_a_learned_potential": 1.58, "thermal_pressure_coefficient_at_300_K_by_a_learned_potential_in_MPa/K": 2.63, "Reuss_bulk_modulus_at_300_K_by_a_learned_potential_in_GPa": null, "heat_capacity_at_constant_pressure_at_300_K_by_a_learned_potential_in_J/(K·mol_of_atoms)": 24.4, "thermal_expansion_along_a_at_300_K_by_a_learned_potential_in_10⁻⁶/K": 32.7, "thermal_expansion_along_b_at_300_K_by_a_learned_potential_in_10⁻⁶/K": 32.7, "thermal_expansion_along_c_at_300_K_by_a_learned_potential_in_10⁻⁶/K": -1.6}, "notes_on_the_results": {"notes": ["Thermal expansion, quasi-harmonic to first order, in the learned potential PET-MAD, which learned r²SCAN. The potential itself relaxed the crystal, to 23.45 Å³ per atom, and every value here is for that structure, which DFT didn't relax. The phonons are on a dense mesh, with the crystal pulled and pushed a little. The axes are those of its cell in P4/nmm, with a = 4.40 and c = 7.27 Å. The values along them are very unsure: the length of our pulls alone can part two equivalent directions by 10 × 10⁻⁶/K, as it did when hcp Zr was treated as orthorhombic. It leaves out electrons, spins, defects, melting and other changes of phase, and any anharmonicity beyond the modes' shift with strain.", "At 300 K the mean linear coefficient is 21.2 × 10⁻⁶/K: 32.7 across c and −1.6 along c. The mean coefficient is 15.3 at 100 K, 20.1 at 200 K, 21.7 at 400 K and 21.9 at 500 K. By 700 K its length along an axis has changed by over 1.7%, beyond which this first-order theory isn't trusted. At face value, and if the crystal stays solid, it gives an average of 22.0 from 300 to 1000 K, which isn't counted as a result. The modes and the stiffness are kept as at 0 K, so a real crystal's coefficient usually rises further when hot.", "At 300 K the coefficient is the mean Grüneisen parameter, 1.58, times the heat capacity, 1.67 J/(K cm³), over three times the bulk modulus, 41.3 GPa by Reuss's bound, all at the volume that zero-point motion gives at 0 K. The first two multiply to the thermal pressure coefficient, by which the pressure rises at fixed volume: 2.63 MPa/K.", "The lowest third of the modes, at 82 cm⁻¹ on average and with 69% of their kinetic energy on Ba, have a Grüneisen parameter of 1.33, and add 6.2 × 10⁻⁶/K to the mean coefficient. For the middle third (136 cm⁻¹, 69% on Cl) those are 2.08 and 9.5, and for the highest (235 cm⁻¹, 92% on F) 1.31 and 5.6.", "If the cell were held, the thermal pressure would grow by 2.97 across c and 2.05 along c, in MPa/K. The compliances that turn that into strain, at the volume of 0 K, are S₁₁ + S₁₂ = 18.4, S₁₃ = −10.8 and S₃₃ = 30.5 per TPa.", "Zero-point motion changes the static crystal's volume by +0.69%, and warming to 300 K by a further +1.39%. The bulk modulus, 44.9 GPa in the static crystal, changes far more steeply with that than a crystal's usually does. So the 34.1 GPa that it comes to when warm isn't counted as a result, and the coefficients, which are divided by it, are less sure. The heat capacity at 300 K is 23.7 J/(K·mol of atoms) at constant volume, and 24.4 at constant pressure."], "on_the_method": {"caveats": ["The phonons are on a dense mesh, with the crystal pulled and pushed a little. The axes are those of its cell in P4/nmm, with a = 4.40 and c = 7.27 Å. The values along them are very unsure: the length of our pulls alone can part two equivalent directions by 10 × 10⁻⁶/K, as it did when hcp Zr was treated as orthorhombic. It leaves out electrons, spins, defects, melting and other changes of phase, and any anharmonicity beyond the modes' shift with strain."]}}, "run_times": {"this_calculation": ["The learned potential PET-MAD, relaxation (6 atoms): 22 s on 4 vCPUs (AMD EPYC).", "The learned potential PET-MAD, relaxation, and quasi-harmonic phonons in supercells (6-atom unit cell): 2.5 min on 4 vCPUs (AMD EPYC).", "Together these used 12 vCPU-minutes."]}}